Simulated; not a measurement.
{"material": "amorphous Si₆₉Sr₃₁ oxide", "family": "silicate glasses and oxynitrides", "design": {"base": "Si", "second": "Sr", "second_percent": 31, "third": null, "third_percent": 0, "fourth": null, "fourth_percent": 0, "nitrogen": 0}, "nominal_atomic_percent": {"O": 62.83, "Si": 25.65, "Sr": 11.52}, "method": "One cell of this glass, which learned potentials quenched from the melt and DFT then relaxed. One cell's values scatter about the glass's. Springs kept the hot anions from pairing. So fast a quench leaves more disorder than a real glass has, and the composition may really crystallise or unmix. VASP then calculated the cells in r²SCAN+rVV10 at one k-point, without spin. A cell counts as relaxed if no force is over 0.15 eV/Å. A learned potential proposes how the ions follow a strain or a field, and directions in which it slides are pinned. That can leave one cell's modulus a fifth too high. The moduli are Voigt's averages, an upper bound. Neighbours are counted within 1.32 times the cation's usual distance to its three nearest anions, and their means are over the cations. The mean bond length averages each kind of bond's median. The formation energy is from the elements' crystals and molecules, whose runs had their own cutoff and k-meshes, with no correction. The electrons' responses are plain r²SCAN's. The spectrum is of independent electrons on a finer mesh, with the empty bands raised by HSE06's shift. Tauc's line is fitted where α is 30,000 to 200,000 per cm, and no gap is given where it ends well below the cells' lowest transitions. The index is at 633 nm, from ε∞ in a finite field, with that spectrum's dispersion.", "check_against_measurements": {"summary": "Against measurements on dense films and bulk glasses of oxides and oxynitrides, this method's mean error, and its root-mean-square error in a change, were: density 1% low and 5% (45 cases); Young's modulus 18% low and 21% (29 cases); index 1% high and 3% (34 cases); dielectric constant κ 3% low and 37% (76 cases); Tauc gap 13% low and 23% (31 cases, and 1 with no value). Over amorphous materials of all sorts, they were 1% high and 2% for 50 bond lengths, and 1% high and 13% for 53 coordination numbers. No formation energy or thermal conductivity was compared.", "properties": {"density": {"bar": "met", "least_change_taken_as_resolved": "12%"}, "Young's modulus": {"bar": "missed, with an error in a change of 21% (23% among films), against a bar of 11% and 64% for predicting no change", "least_change_taken_as_resolved": "26%"}, "refractive index": {"bar": "missed, with an error in a change of 4.1% among films, against a bar of 3.5% and 19% for predicting no change", "least_change_taken_as_resolved": "7%"}, "dielectric constant κ": {"bar": "missed, with an error in a change of 37% (45% among films), against a bar of 15% and 90% for predicting no change", "least_change_taken_as_resolved": "57%"}, "Tauc gap": {"bar": "missed, with an error in a change of 23%, against a bar of 9% and 39% for predicting no change", "least_change_taken_as_resolved": "26%"}, "mean bond length": {"bar": "missed, with an error in a change of 2.7% among films, against a bar of 2% and 22% for predicting no change", "least_change_taken_as_resolved": "4%"}, "mean coordination number": {"bar": "missed, with an error in a change of 13% (15% among films), against a bar of 10% and 69% for predicting no change", "least_change_taken_as_resolved": "17%"}}}, "atoms_in_the_cell": {"O": 63, "Si": 26, "Sr": 11}, "density_g_per_cm3": 2.995, "youngs_modulus_gpa": 59.963, "mean_coordination": 4.73, "mean_bond_length_angstrom": 1.999, "formation_energy_ev_per_atom": -3.109, "static_dielectric_constant": 6.85, "refractive_index": 1.561, "tauc_gap_ev": 6.132, "bulk_modulus_gpa": 43.217, "shear_modulus_gpa": 23.631, "electronic_dielectric_constant": 2.403, "hse06_gap_between_levels_at_gamma_ev": 5.277, "failures": [], "structure_from_the_learned_potential": {"cubic_cell_side_angstrom": 11.462, "positions_angstrom": {"O": [[4.616, 10.972, 5.806], [10.373, 1.882, 1.884], [10.05, 10.685, 1.739], [6.072, 10.177, 10.868], [3.996, 8.638, 6.95], [8.156, 1.502, 9.109], [6.428, 1.792, 11.136], [4.485, 11.175, 8.934], [9.24, 0.532, 3.887], [8.958, 9.25, 6.045], [1.414, 10.469, 5.531], [3.781, 5.766, 3.83], [2.674, 3.306, 4.145], [3.95, 3.766, 8.594], [9.099, 1.141, 6.648], [4.164, 2.049, 6.62], [5.978, 7.702, 11.182], [0.788, 9.351, 3.287], [8.71, 3.56, 7.651], [0.262, 0.468, 3.499], [4.183, 0.43, 0.029], [2.44, 7.019, 10.881], [4.002, 4.684, 6.092], [2.775, 4.925, 1.572], [1.851, 7.159, 2.717], [1.191, 8.998, 9.706], [10.465, 10.062, 10.674], [5.554, 0.885, 2.175], [7.328, 11.341, 5.437], [10.943, 4.202, 0.843], [2.709, 11.351, 3.352], [11.438, 1.931, 10.945], [0.662, 0.007, 9.185], [1.736, 9.121, 0.905], [4.833, 5.266, 11.349], [4.373, 2.895, 0.915], [1.411, 4.752, 8.558], [6.671, 6.062, 1.735], [10.164, 5.648, 8.923], [6.269, 9.067, 1.968], [8.326, 6.529, 10.581], [8.307, 9.121, 0.338], [4.099, 8.724, 4.295], [8.538, 0.228, 11.377], [10.974, 7.519, 6.497], [7.866, 4.952, 5.638], [10.723, 2.142, 8.45], [7.447, 5.767, 8.18], [2.543, 3.924, 10.751], [7.795, 2.503, 4.791], [8.935, 4.553, 3.195], [3.622, 9.44, 10.713], [10.207, 3.551, 5.216], [1.536, 5.431, 5.188], [11.053, 7.547, 1.426], [6.337, 8.884, 5.597], [7.061, 10.106, 7.758], [1.846, 2.174, 8.954], [4.306, 7.116, 1.682], [6.143, 3.62, 7.241], [8.932, 2.79, 11.276], [10.692, 9.669, 8.028], [8.854, 7.836, 8.241]], "Si": [[8.778, 6.407, 9.092], [2.251, 8.566, 10.892], [10.331, 0.478, 2.717], [7.978, 1.585, 10.756], [6.682, 9.038, 0.447], [9.342, 10.354, 0.314], [4.663, 9.37, 5.667], [4.577, 10.73, 10.432], [4.507, 3.527, 7.093], [0.836, 8.3, 2.026], [1.355, 10.787, 3.967], [8.751, 3.912, 4.62], [8.423, 1.05, 5.149], [5.207, 1.501, 0.775], [9.199, 2.07, 7.959], [2.93, 4.714, 4.842], [11.428, 10.0, 9.402], [9.915, 8.493, 7.168], [10.419, 2.749, 0.491], [7.48, 9.886, 6.245], [3.14, 6.26, 2.414], [3.678, 4.241, 0.388], [7.494, 4.519, 7.166], [2.433, 3.721, 9.14], [5.541, 6.473, 0.717], [0.415, 1.585, 9.44]], "Sr": [[2.697, 0.003, 7.301], [0.292, 3.698, 3.351], [11.191, 5.063, 6.882], [4.309, 1.458, 4.164], [4.035, 9.925, 2.106], [0.446, 5.782, 10.628], [1.771, 7.96, 5.479], [9.057, 6.029, 1.303], [6.078, 0.802, 7.595], [5.855, 8.21, 8.606], [6.041, 7.218, 3.756]]}}, "structure_relaxed_by_dft": {"cubic_cell_side_angstrom": 11.443, "positions_angstrom": {"O": [[4.604, 10.946, 5.814], [10.349, 1.888, 1.882], [10.046, 10.664, 1.737], [6.057, 10.174, 10.864], [3.98, 8.593, 6.929], [8.136, 1.503, 9.091], [6.412, 1.776, 11.12], [4.474, 11.159, 8.906], [9.208, 0.53, 3.871], [8.948, 9.25, 6.026], [1.403, 10.454, 5.539], [3.781, 5.774, 3.836], [2.697, 3.298, 4.158], [3.946, 3.786, 8.596], [9.071, 1.136, 6.632], [4.153, 2.058, 6.625], [5.962, 7.691, 11.149], [0.799, 9.342, 3.284], [8.714, 3.562, 7.641], [0.257, 0.471, 3.506], [4.149, 0.429, 0.017], [2.449, 6.983, 10.879], [4.007, 4.705, 6.104], [2.776, 4.906, 1.595], [1.838, 7.146, 2.713], [1.194, 8.946, 9.681], [10.463, 10.0, 10.666], [5.542, 0.839, 2.164], [7.297, 11.317, 5.422], [10.933, 4.216, 0.851], [2.715, 11.341, 3.367], [11.424, 1.94, 10.937], [0.68, 11.438, 9.208], [1.744, 9.109, 0.897], [4.82, 5.244, 11.333], [4.358, 2.877, 0.934], [1.397, 4.751, 8.547], [6.656, 6.056, 1.728], [10.14, 5.64, 8.887], [6.256, 9.037, 1.969], [8.315, 6.533, 10.565], [8.293, 9.105, 0.342], [4.083, 8.714, 4.271], [8.55, 0.227, 11.34], [10.959, 7.51, 6.478], [7.863, 4.948, 5.631], [10.712, 2.105, 8.434], [7.428, 5.777, 8.162], [2.526, 3.905, 10.748], [7.762, 2.501, 4.782], [8.882, 4.541, 3.172], [3.623, 9.407, 10.677], [10.191, 3.538, 5.183], [1.532, 5.423, 5.171], [11.03, 7.552, 1.411], [6.317, 8.858, 5.592], [7.044, 10.077, 7.752], [1.851, 2.171, 8.936], [4.294, 7.11, 1.672], [6.144, 3.618, 7.239], [8.913, 2.797, 11.257], [10.685, 9.664, 8.011], [8.842, 7.839, 8.221]], "Si": [[8.762, 6.411, 9.071], [2.26, 8.532, 10.872], [10.312, 0.483, 2.715], [7.964, 1.584, 10.739], [6.67, 9.022, 0.443], [9.338, 10.328, 0.313], [4.645, 9.344, 5.654], [4.563, 10.707, 10.406], [4.507, 3.535, 7.098], [0.837, 8.295, 2.021], [1.353, 10.777, 3.975], [8.726, 3.901, 4.601], [8.392, 1.046, 5.133], [5.187, 1.482, 0.773], [9.185, 2.064, 7.945], [2.94, 4.716, 4.847], [11.422, 9.968, 9.39], [9.903, 8.493, 7.148], [10.402, 2.762, 0.495], [7.461, 9.864, 6.233], [3.134, 6.258, 2.416], [3.663, 4.222, 0.399], [7.494, 4.518, 7.16], [2.424, 3.723, 9.134], [5.526, 6.464, 0.705], [0.427, 1.576, 9.437]], "Sr": [[2.686, 0.025, 7.285], [0.319, 3.712, 3.341], [11.174, 5.063, 6.85], [4.333, 1.448, 4.167], [4.032, 9.934, 2.096], [0.419, 5.807, 10.595], [1.77, 7.949, 5.47], [9.038, 6.029, 1.309], [6.07, 0.797, 7.59], [5.839, 8.15, 8.558], [6.038, 7.218, 3.736]]}}, "run_times": ["melt and quench on the learned potential PET-MAD-S 1.6 (with VASP's single points, to correct its pressure), 6 runs (100 to 102 atoms): 5,962 to 6,196 s each on 4 vCPUs (AMD EPYC).", "r²SCAN+rVV10 relaxation in VASP, 6 runs (100 to 102 atoms): 303 to 1,283 s each on 16 vCPUs (AMD EPYC, Intel Xeon).", "r²SCAN response to a field in VASP, 4 runs (100 to 102 atoms): 1,185 to 3,028 s each on 16 vCPUs (AMD EPYC, Intel Xeon).", "r²SCAN+rVV10 force constants in VASP, 4 runs (100 to 102 atoms): 471 to 760 s each on 16 vCPUs (AMD EPYC).", "r²SCAN+rVV10 elastic constants in VASP, 6 runs (100 to 102 atoms): 762 to 1,230 s each on 16 vCPUs (AMD EPYC, Intel Xeon).", "HSE06 levels in VASP, 4 runs (100 to 102 atoms): 155 to 210 s each on 16 vCPUs (AMD EPYC).", "r²SCAN optical spectrum in VASP, 4 runs (100 to 102 atoms): 472 to 1,194 s each on 16 vCPUs (AMD EPYC, Intel Xeon).", "r²SCAN response to a field in VASP (again, by damped steps, as the Born charges had missed their sum rule), 3 runs (100 to 102 atoms): 1,812 to 3,023 s each on 16 vCPUs (AMD EPYC)."]}